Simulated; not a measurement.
{"formula": "SrGeSe3", "space_group": "P2_1/c", "property": "band gap", "method": {"name": "HSE06, without phonons or spin–orbit coupling, but for the values that name the coupling", "program": "dft", "known_error": "In our tests on 150 semiconductors to which it gave 1 to 4 eV, HSE06 missed the measured gap by 0.3 eV on average, and was up to about 1 eV too narrow in ionic ones."}, "notes": ["Coordinates of k are in the reciprocal axes of the conventional cell."], "values": {"band_gap_eV": 1.29, "gap_type": "indirect", "valence_top_at": "zone-boundary point k = (0.5, 0, 0)", "conduction_bottom_at": "Γ", "least_direct_gap_eV": 1.6, "least_direct_gap_at": "Γ", "band_gap_with_spin_orbit_eV": 1.29}, "structure": {"cell": {"a": 9.452, "b": 6.203, "c": 11.971, "beta": 129.88}, "sites": [["Sr", "4e", 0.0332, 0.2358, 0.148], ["Ge", "4e", 0.4889, 0.6844, 0.9066], ["Se", "4e", 0.1842, 0.7165, 0.21], ["Se", "4e", 0.2158, 0.1999, -0.0063], ["Se", "4e", 0.5043, 0.7004, 0.1149]], "relaxed_in": "r²SCAN+rVV10", "starting_structure": "a calculated one from the Alexandria database"}, "ground_state": {"method": "r²SCAN+rVV10", "program": "dft", "energy_above_hull_meV_per_atom": 77, "band_gap_eV": 0.84, "magnetic_order": "none"}, "notes_on_the_results": {"notes": ["Spin–orbit coupling doesn't change the gap in r²SCAN on this structure, and so is taken not to change HSE06's."]}, "run_times": {"this_property": ["HSE06 single point with band energies (20 atoms, 45 k-points, bands at 9 k-points): 73 s on 32 vCPUs (Intel Xeon).", "r²SCAN single point (20 atoms, 18 k-points): 34 s on 4 vCPUs (Intel Xeon).", "r²SCAN single point (20 atoms, 72 k-points): 26 s on 16 vCPUs (Intel Xeon).", "r²SCAN single point with band energies, 4 runs (20 atoms, 48 k-points): from 9 s (bands at 15 k-points) to 61 s (bands at 102 k-points) on 16 vCPUs, summing to 2.2 min.", "r²SCAN+SOC single point with band energies (20 atoms, 32 k-points, with a search for the band edges over many further k-points): 45 s on 16 vCPUs (Intel Xeon).", "Together these used 96 vCPU-minutes.", "Of these, the runs added for a study of the band edges with spin–orbit coupling (methods run: r²SCAN, r²SCAN+SOC) used 57 vCPU-minutes.", "A calculation may also rest on runs that weren't added for it."]}}